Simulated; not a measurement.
{"formula": "BiRhGeO6", "space_group": "P-31c", "property": "surface energy and work function", "of": {"face": "(0 0 0 1)", "termination": "half a plane of Bi, with 3 O at 1.39 Å beneath it as cut"}, "method": {"name": "r²SCAN on a slab", "program": "dft", "known_error": "In our r²SCAN tests on four faces of Fe and Ni, work functions were 0.25 to 1.0 eV too low, and Fe's mean surface energy matched measurement; other magnets' are untested."}, "notes": ["The slab was started in the crystal's magnetic order, and no other was tried at the face.", "The surface stress is rough: in our test on one face of a metal, it went from 0.8 to 1.9 N/m with the mesh and the thickness.", "The moments are sizes, for each element's outermost atoms, however deep those lie. Each is within a sphere whose radius is about 0.4 of its atom's shortest bond, so a change in that bond at the face changes the value by that alone.", "The cut leaves half of one plane on each side, and a face that ends in a whole plane can have very different values.", "The cut breaks 13.5 Bi–O (2.34 Å) bonds per nm², for the two new faces together.", "The slab is bare and stoichiometric. A learned potential (PET-OMat) chose its cut and starting positions, from which r²SCAN relaxed it. A reconstruction may have been missed, and no other thickness was tried.", "The values leave out spin–orbit coupling.", "The remaining notes are on the crystal's structure and ground state.", "Without a U, r²SCAN can turn an insulating oxide or halide with moments into a metal.", "The magnetic orders were compared without spin–orbit coupling, which is strong on Rh, and can change which is lowest.", "r²SCAN can give a metal moments that are too large, or that the real one lacks, and can choose the wrong order."], "caution": "The crystal's structure or ground state is in some doubt; see the notes after the results.", "structure": {"cell": {"a": 5.073, "c": 9.789}, "sites": [["Bi", "2b", 0, 0, 0], ["Rh", "2c", "1/3", "2/3", 0.25], ["Ge", "2d", "2/3", "1/3", 0.25], ["O", "12i", 0.0088, 0.3766, 0.6415]], "relaxed_in": "r²SCAN", "starting_structure": "a calculated one from the Alexandria database", "slab": {"atoms": 72, "thickness_A": 19.6, "surface_cell": {"a": 5.07, "b": 8.79, "gamma": 90.0}}}, "values": {"surface_energy_J_per_m2": 0.64, "work_function_eV": 4.93, "tensile_surface_stress_averaged_over_directions_N_per_m": -0.5, "outer_atoms_move_out_from_slab_middle_A": {"Bi": -0.33}, "moment_within_spheres_of_topmost_atoms_μB": {"Rh": 0.71}, "their_moment_within_spheres_in_the_crystal_μB": {"Rh": 0.74}}, "ground_state": {"method": "r²SCAN", "program": "dft", "energy_above_hull_meV_per_atom": 73, "magnetic_order": "antiferromagnetic"}, "notes_on_the_results": {"notes": ["The remaining notes are on the crystal's structure and ground state.", "The Rh ions lie on a symmetry axis and, by a rough count from the net moment, may have their d level partly filled. Uniform strains that split it led to no clearly lower state, but no run started from a Jahn–Teller distortion that alternates from ion to ion. So r²SCAN could have missed a gap that needs such a distortion, or an order of the orbitals or charges."]}, "run_times": {"this_property": ["The learned potential PET-OMat, first guess at the structure, which DFT may not use (18 atoms): 11 s on 4 vCPUs (Intel Xeon).", "The learned potential PET-OMat, screening and relaxations of candidate slabs, 4 runs: from 63 s (at most 96 atoms, 1 face) to 7.5 min (at most 96 atoms, 11 faces) on 16 vCPUs (AMD EPYC), summing to 12 min.", "r²SCAN relaxation in a fixed cell, 5 runs (spin-polarised, cell with vacuum): from 3.9 min (54 atoms, 32 k-points, 7 steps) to 12 min (72 atoms, 40 k-points, 7 steps) on 16 vCPUs (Intel Xeon), summing to 41 min.", "r²SCAN single point, 7 runs (spin-polarised): from 2.7 min (18 atoms, 1,100 k-points) to 14 min (72 atoms, 77 k-points, cell with vacuum) on 16 vCPUs (Intel Xeon), summing to 53 min.", "Together these used 28 vCPU-hours.", "These runs were for 4 cuts of its faces together."]}}